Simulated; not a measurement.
{"material": "amorphous SiO₂/largely crystalline HfO₂ with an oxide layer of 50% Be and 50% Ra", "family": "dipole layers between amorphous silica and largely crystalline hafnia", "design": {"dopant": "Ra", "codopant": "Be", "share": 50}, "added_cations_1e14_per_cm2": {"Be": 3.63, "Ra": 3.63}, "method": "Learned potentials made this structure. NEP89 quenched the two films, and PET-MAD relaxed them, and then, with every mass set to 25 u, melted the middle of the stack at 5000 K, held it at 3200 K for 4.5 ps, cooled it to 1400 K in 9 ps and then to 100 K, and relaxed it. r²SCAN at 500 eV (PAW, Γ point, dipole correction) then relaxed it for up to 12 steps, towards 0.12 eV/Å. Atoms tagged 0 stayed where the potentials put them, and those tagged 2 moved as one body. The undoped stacks' and crystalline oxides' values were calculated beforehand in the DFT code, with the same PAW files. A threshold shift is the vacuum step of a blank, which is the same stack with a layer of HfO₂, less this stack's.", "check_against_measurements": "This method missed its check: for six elements, differences between mean shifts were 0.32 V off, where 0.25 was allowed and predicting no change gives 0.44. That supports a large change's direction, and not its size. The other quantities are unchecked. No measured shift was compared for Be. No measured shift was compared for Ra.", "limits": "There is no silicon channel, gate metal or fixed charge, and the layer was put at the interface by hand. The potentials have no explicit long-range electrostatics. PET-MAD's energies favour large dipoles more than r²SCAN's do, so it probably exaggerates differences between layers. The slab's free faces can set its gap. The melt's height is fixed by an assumed volume for each oxide, which the added thickness mostly repeats.", "note": "This is one small glass. Its step scatters from glass to glass by 0.6 to 1.2 V, depending on the layer, so only the mean of many is a prediction. A state's shares are as the DFT code divides it among the atoms, and another division would give other shares.", "zero_of_the_shifts": "The blank only adds HfO₂ to HfO₂, which should shift nothing, yet its vacuum step lies 0.26 ± 0.05 V from that of the stack with no layer, for an unknown cause. So the zero of these shifts is unsure by about that much, and those from the blank were mostly more negative than the measured ones.", "threshold_shift_of_all_cells_V": {"mean": -0.628, "standard_error": 0.077, "cells": 128, "mean_from_the_stack_with_no_layer": -0.363}, "r2SCAN": {"vacuum_step_hafnia_less_silica_eV": 0.182, "slab_gap_eV": 3.414, "highest_filled_state_shares": {"O": 0.93, "Si": 0.01, "Hf": 0.01, "Ra": 0.01, "Be": 0.05}, "lowest_empty_state_shares": {"O": 0.65, "Si": 0.34, "Hf": 0.0, "Ra": 0.01, "Be": 0.0}, "threshold_shift_V": -1.732, "largest_force_left_eV_per_angstrom": 0.331, "dopants": {"Be": {"effective_coordination_number": 3.08, "oxygen_bond_angstrom": 1.567, "share_of_its_oxygens_on_Si": 0.36, "share_of_its_oxygens_on_Hf": 0.55}, "Ra": {"effective_coordination_number": 5.67, "oxygen_bond_angstrom": 2.824, "share_of_its_oxygens_on_Si": 0.32, "share_of_its_oxygens_on_Hf": 0.74}}, "Si_O_Si_bridges": 43, "oxygens_on_one_Si": 9, "O_O_bonds": 0}, "structure_from_the_learned_potentials": {"cell_angstrom": [10.5, 10.5, 29.0], "elements": "O O Si O O O O O O O Si O O O Si Si O O Si Si O O Si Si O O Si O Si Si O Si Si Si Si Si O Si Si O Si O Si O O O O O Si O O O O O O Si O O O O O O O Si O O Si O O O O O Hf O O Hf O O O O O Hf Hf Hf O Hf O O O O Hf O O O Hf O O Hf Hf O O O O O O O Hf O O O Hf Hf Hf O O O O O O O O Hf O O O Hf Hf Hf O Hf O Hf O O Hf O O O O Hf Hf Hf O O O O Ra Be O O O Be Ra O Ra Be O O Ra Be", "tags": "0101110100101101000010010111110001110000000001010000111101111101111110002112122122111122222122111122112112122111211221212211211212222112112212211111111111111111", "positions_angstrom": [[8.918, 8.432, 8.414], [3.163, 0.264, 12.293], [9.775, 1.052, 7.18], [7.956, 10.114, 10.22], [9.812, 8.134, 10.78], [5.884, 0.858, 11.333], [4.837, 8.443, 8.012], [0.261, 6.297, 12.426], [6.283, 1.078, 8.628], [0.777, 1.049, 6.593], [6.856, 6.302, 13.877], [5.702, 6.305, 5.584], [0.865, 0.227, 10.93], [4.649, 6.602, 10.052], [7.134, 6.383, 6.456], [2.8, 1.418, 13.426], [3.78, 4.45, 5.329], [2.109, 9.531, 5.468], [1.842, 8.138, 6.309], [5.511, 2.351, 7.982], [7.274, 7.96, 17.787], [2.535, 3.349, 7.282], [4.111, 5.93, 5.979], [8.82, 3.473, 10.471], [6.579, 3.515, 7.759], [1.632, 8.615, 12.017], [0.434, 1.442, 9.979], [1.743, 6.818, 10.283], [0.666, 7.451, 11.38], [8.475, 8.571, 9.952], [4.159, 5.885, 7.603], [8.142, 3.76, 7.481], [2.794, 3.078, 8.851], [3.68, 4.035, 12.724], [2.98, 5.807, 10.46], [9.521, 5.273, 12.902], [8.94, 2.442, 6.881], [2.239, 0.499, 6.166], [9.228, 8.556, 6.823], [8.087, 7.658, 6.054], [5.133, 6.892, 8.446], [8.111, 5.044, 6.456], [3.501, 2.99, 6.018], [4.367, 2.756, 9.051], [4.866, 2.257, 6.508], [10.188, 2.631, 10.768], [2.849, 6.98, 5.66], [6.079, 6.292, 12.394], [3.508, 9.333, 8.341], [3.264, 0.193, 7.447], [6.653, 6.576, 7.998], [2.259, 8.384, 7.878], [7.203, 7.618, 10.371], [10.038, 4.111, 13.842], [3.227, 5.425, 11.985], [2.271, 9.929, 11.251], [0.204, 7.961, 6.366], [2.64, 4.516, 9.601], [7.636, 2.334, 10.574], [6.35, 7.588, 14.671], [5.182, 8.767, 11.65], [3.894, 4.356, 14.299], [8.663, 4.085, 8.992], [6.954, 0.894, 10.118], [3.166, 9.648, 9.904], [8.783, 4.651, 11.544], [5.865, 7.412, 11.285], [1.828, 1.971, 9.4], [8.444, 6.312, 13.536], [9.102, 10.183, 6.571], [2.8, 1.732, 5.235], [9.939, 0.973, 8.8], [10.367, 8.061, 23.338], [5.127, 7.997, 19.454], [8.713, 2.899, 19.102], [6.866, 2.813, 23.34], [1.56, 5.228, 20.124], [1.619, 4.106, 23.712], [3.366, 1.338, 21.951], [3.043, 5.088, 17.963], [10.365, 9.312, 21.754], [3.367, 2.812, 23.338], [4.674, 0.596, 16.457], [10.389, 9.284, 19.411], [0.511, 10.411, 17.85], [8.616, 6.679, 18.471], [8.617, 1.667, 23.765], [3.366, 6.589, 21.953], [6.868, 6.588, 21.952], [8.615, 9.356, 23.712], [8.617, 5.476, 22.24], [8.583, 0.051, 19.433], [10.368, 6.59, 21.949], [1.616, 1.665, 23.763], [2.032, 1.116, 18.375], [8.968, 1.452, 16.385], [5.061, 4.898, 20.053], [10.28, 3.983, 19.629], [3.367, 8.062, 23.34], [5.116, 1.666, 23.764], [1.667, 10.491, 20.139], [1.867, 7.999, 19.379], [10.366, 1.339, 21.952], [1.298, 2.898, 18.949], [10.283, 5.234, 18.033], [5.117, 6.916, 23.764], [5.656, 3.17, 14.608], [6.866, 9.311, 21.756], [10.366, 4.063, 21.758], [4.638, 9.437, 15.441], [6.852, 9.142, 19.365], [7.851, 1.38, 17.919], [6.868, 8.061, 23.339], [1.93, 6.791, 16.318], [4.159, 1.596, 14.337], [5.112, 4.106, 23.713], [8.613, 4.108, 23.714], [8.64, 5.314, 20.146], [6.867, 1.339, 21.953], [3.482, 10.04, 17.964], [8.619, 6.915, 23.765], [5.116, 0.225, 22.239], [7.14, 5.279, 18.013], [2.857, 1.561, 16.619], [3.366, 4.062, 21.754], [3.243, 4.043, 19.609], [6.921, 4.132, 19.578], [1.615, 0.226, 22.237], [6.937, 2.46, 13.332], [5.116, 5.476, 22.24], [5.116, 9.356, 23.713], [8.615, 0.227, 22.239], [6.866, 4.061, 21.756], [3.724, 2.128, 19.25], [3.532, 9.082, 19.712], [1.615, 9.356, 23.71], [8.627, 8.065, 19.931], [6.044, 2.129, 16.237], [3.367, 9.31, 21.755], [10.367, 2.812, 23.34], [1.45, 6.452, 18.157], [1.616, 5.476, 22.24], [1.615, 6.916, 23.765], [6.27, 2.342, 19.051], [6.529, 10.045, 13.582], [10.27, 7.814, 17.954], [1.488, 4.007, 15.568], [5.091, 1.466, 19.46], [5.143, 0.072, 20.152], [1.432, 1.011, 14.141], [6.321, 10.474, 17.781], [5.887, 9.064, 14.528], [1.542, 9.246, 15.612], [2.523, 2.872, 12.647], [5.102, 6.717, 16.877], [5.78, 10.07, 12.302], [6.486, 5.005, 14.763], [5.025, 3.432, 12.117], [9.094, 1.302, 13.889], [6.084, 2.318, 12.065]]}, "structure_after_r2SCAN": {"cell_angstrom": [10.5, 10.5, 29.0], "elements": "O O Si O O O O O O O Si O O O Si Si O O Si Si O O Si Si O O Si O Si Si O Si Si Si Si Si O Si Si O Si O Si O O O O O Si O O O O O O Si O O O O O O O Si O O Si O O O O O Hf O O Hf O O O O O Hf Hf Hf O Hf O O O O Hf O O O Hf O O Hf Hf O O O O O O O Hf O O O Hf Hf Hf O O O O O O O O Hf O O O Hf Hf Hf O Hf O Hf O O Hf O O O O Hf Hf Hf O O O O Ra Be O O O Be Ra O Ra Be O O Ra Be", "tags": "0101110100101101000010010111110001110000000001010000111101111101111110002112122122111122222122111122112112122111211221212211211212222112112212211111111111111111", "positions_angstrom": [[8.918, 8.432, 8.414], [3.073, 0.242, 12.28], [9.775, 1.052, 7.18], [7.929, 10.096, 10.202], [9.801, 8.113, 10.771], [5.858, 0.854, 11.326], [4.837, 8.443, 8.012], [0.256, 6.205, 12.323], [6.283, 1.078, 8.628], [0.777, 1.049, 6.593], [6.911, 6.273, 13.872], [5.702, 6.305, 5.584], [0.846, 0.156, 10.857], [4.645, 6.604, 10.04], [7.134, 6.383, 6.456], [2.744, 1.448, 13.373], [3.78, 4.45, 5.329], [2.109, 9.531, 5.468], [1.842, 8.138, 6.309], [5.511, 2.351, 7.982], [7.939, 8.189, 18.099], [2.535, 3.349, 7.282], [4.111, 5.93, 5.979], [8.831, 3.438, 10.47], [6.579, 3.515, 7.759], [1.629, 8.55, 11.976], [0.448, 1.427, 9.977], [1.725, 6.808, 10.2], [0.66, 7.398, 11.337], [8.469, 8.563, 9.955], [4.159, 5.885, 7.603], [8.142, 3.76, 7.481], [2.794, 3.078, 8.851], [3.571, 4.018, 12.704], [2.954, 5.798, 10.444], [9.575, 5.172, 12.904], [8.94, 2.442, 6.881], [2.239, 0.499, 6.166], [9.228, 8.556, 6.823], [8.087, 7.658, 6.054], [5.133, 6.892, 8.446], [8.111, 5.044, 6.456], [3.501, 2.99, 6.018], [4.367, 2.756, 9.051], [4.866, 2.257, 6.508], [10.217, 2.624, 10.756], [2.849, 6.98, 5.66], [6.121, 6.28, 12.388], [3.508, 9.333, 8.341], [3.264, 0.193, 7.447], [6.653, 6.576, 7.998], [2.259, 8.384, 7.878], [7.201, 7.601, 10.346], [10.116, 4.039, 13.856], [3.185, 5.442, 11.962], [2.243, 9.878, 11.238], [0.204, 7.961, 6.366], [2.606, 4.513, 9.577], [7.672, 2.299, 10.52], [6.602, 7.622, 14.652], [5.212, 8.768, 11.662], [3.738, 4.323, 14.282], [8.663, 4.085, 8.992], [6.948, 0.897, 10.132], [3.175, 9.622, 9.9], [8.78, 4.589, 11.559], [5.887, 7.408, 11.302], [1.835, 1.945, 9.364], [8.502, 6.2, 13.552], [9.102, 10.183, 6.571], [2.8, 1.732, 5.235], [9.939, 0.973, 8.8], [11.027, 8.152, 23.641], [5.756, 8.035, 19.799], [9.504, 3.006, 19.397], [7.526, 2.904, 23.643], [2.267, 5.308, 20.427], [2.279, 4.197, 24.015], [4.027, 1.429, 22.253], [3.667, 5.155, 18.238], [11.025, 9.403, 22.057], [4.027, 2.903, 23.641], [5.099, 0.624, 16.852], [11.014, 9.31, 19.816], [0.878, 10.662, 18.369], [9.247, 6.818, 18.743], [9.277, 1.758, 24.067], [4.027, 6.68, 22.255], [7.528, 6.679, 22.255], [9.275, 9.447, 24.015], [9.277, 5.566, 22.542], [9.182, 0.105, 20.018], [11.028, 6.681, 22.251], [2.276, 1.756, 24.065], [2.632, 1.153, 18.743], [9.403, 1.537, 16.702], [5.732, 4.932, 20.322], [11.013, 4.17, 19.925], [4.027, 8.153, 23.642], [5.776, 1.757, 24.067], [2.345, 10.542, 20.47], [2.418, 8.036, 19.858], [11.026, 1.43, 22.254], [2.022, 2.964, 19.342], [10.986, 5.353, 18.272], [5.777, 7.007, 24.067], [5.533, 3.2, 14.605], [7.526, 9.402, 22.058], [11.026, 4.154, 22.061], [5.408, 9.654, 15.708], [7.426, 9.212, 19.758], [8.672, 1.41, 18.448], [7.528, 8.152, 23.642], [2.883, 7.423, 16.909], [4.124, 1.662, 14.184], [5.772, 4.197, 24.016], [9.273, 4.199, 24.017], [9.327, 5.423, 20.431], [7.527, 1.43, 22.255], [4.053, 10.095, 18.369], [9.279, 7.006, 24.067], [5.776, 0.316, 22.542], [7.819, 5.414, 18.295], [3.095, 1.31, 16.81], [4.026, 4.153, 22.057], [3.939, 4.056, 19.833], [7.605, 4.26, 19.859], [2.275, 0.317, 22.54], [6.841, 2.46, 13.345], [5.776, 5.567, 22.543], [5.776, 9.447, 24.015], [9.275, 0.318, 22.542], [7.526, 4.152, 22.059], [4.516, 2.148, 19.236], [4.138, 9.095, 20.064], [2.275, 9.447, 24.013], [9.251, 8.108, 20.272], [5.96, 2.325, 16.285], [4.027, 9.401, 22.058], [11.027, 2.903, 23.643], [2.167, 6.603, 18.447], [2.276, 5.567, 22.543], [2.275, 7.006, 24.067], [7.07, 2.458, 19.339], [6.843, 9.984, 13.434], [10.912, 7.947, 18.247], [1.456, 3.487, 15.795], [5.933, 1.354, 19.44], [5.778, 0.122, 20.483], [1.436, 1.109, 14.247], [6.808, 10.788, 18.268], [6.315, 9.13, 14.557], [1.599, 9.474, 16.027], [2.431, 2.854, 12.512], [5.663, 6.828, 17.085], [5.917, 10.034, 12.285], [6.415, 5.032, 14.76], [4.938, 3.46, 12.066], [9.007, 1.334, 14.101], [5.936, 2.299, 12.136]]}, "run_times": ["melt and quench of 2 cells with the learned potential PET-MAD, 64 runs (160 atoms): 2,158 to 6,108 s each on 4 vCPUs (AMD EPYC, Intel Xeon).", "r²SCAN relaxation, 128 runs (160 atoms): 242 to 1,417 s each on 16 vCPUs (AMD EPYC, Intel Xeon).", "HSE06 single point, 4 runs (160 atoms): 644 to 973 s each on 16 vCPUs (AMD EPYC, Intel Xeon)."]}